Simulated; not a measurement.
{"title": "The resistivity that dilute Ca adds to Rh", "method": "Plane-wave PAW DFT in our DFT code, at 570 eV with a Fermi–Dirac smearing of 0.1 eV. In a small cell of 64 sites, r²SCAN relaxed each defect from one or more shaken starts with no symmetry, and the lowest end was searched for lower electronic and magnetic states in each functional but LAK, which is run without spin, and only where r²SCAN finds no moment. A moment that gains under 0.01 eV is dropped. That form, and up to two within 0.2 eV of it, were then relaxed with their symmetry held in a large cell of 216 sites at the crystal's own lattice, which chose between them. The resistivity is that of a lone defect in the infinite metal, to all orders in the large cell's self-consistent potential (on 4×4×4 k-points), and is averaged over its equivalent sites and orientations. One at.% is one defect for each 100 of the crystal's atoms. PBEsol, RPBE and LAK take the same structure, scaled to their own volume of the crystal. It's the cold, dilute limit, with no phonons, clusters or Kondo effect, and with no spin–orbit coupling unless that is named.", "our tests": "In our r²SCAN tests on about ten symmetric defects in six good metals, a denser mesh or a smearing of 0.04 eV changed the resistivity by at most 2%, and a cell of half the size by at most 4% (or 5% for one very weak scatterer). On 28 impurities' places, about twice as many fresh starts of the same kinds found nothing lower by more than about 0.01 eV, but other kinds of start often did. The functionals' spread is no bound on the error. Where H, B, C, N, O, F, P, S, Cl or Ar stands for a host atom, it was also searched from farther off that site. That found a lower form or pair at about one site in five, as their records say. Other guests had that search only in a few roomy hosts. About 600 of the searched sites also had a wider search in VASP, which led to a still lower form or pair at about 4% of them, so some of the rest probably have one too.", "lab check": "This method passed its lab check on elemental metals. The main method differed from the measured residual resistivities of 67 solutes and vacancies, in 12 elemental metals, by 30% on average, where our limit for passing is 35%. The 6 vacancies were off by a factor of 1.6 on average (5 too high), and the 12 solutes in cobalt by a factor of 1.6 on average (11 too low). The worst was a magnetic solute, too low by a factor of 4.9 in r²SCAN, but within a quarter in three other functionals. The main method differed from 6 less certain values, among them Ru's only two, by a factor of 2.3 on average. We found no measurement for Rh, Ir or a compound.", "host": {"formula": "Rh", "structure": "fcc", "space group": "Fm-3m (225)", "a, b and c in r²SCAN, Å": [3.802, 3.802, 3.802]}, "defects": [{"defect": "Ca on the Rh site", "the added resistivity in the dilute limit, in µΩ·cm per at.%, as a mean over directions": {"r²SCAN": 3.19, "PBEsol": 3.24, "RPBE": 3.24, "LAK": 3.2}, "the methods' range, as % of their mean": 2, "that resistivity from the small cell, in r²SCAN": {"relaxed": 3.15, "with the host's atoms left on their sites": 2.95}, "the relaxed defect, in r²SCAN": {"nearest atoms' distances from it, Å (and those of their sites in the perfect crystal)": ["12 Rh at 2.76 (2.69)"], "largest move of a host atom, Å": 0.07, "swelling of the crystal at a fixed number of sites, Å³, from the stress": 7.9, "Bader charge, e": 1.2}, "search": {"starts": 1}}], "series": ["The resistivity of Ca in place of an atom in conductors for wiring", "The resistivity of foreign atoms on the Rh site of Rh"], "structures, in r²SCAN": {"crystal": {"primitive vectors, Å": [[0.0, 1.9011, 1.9011], [1.9011, 0.0, 1.9011], [1.9011, 1.9011, 0.0]], "atoms, Å": ["Rh 0 0 0"], "supercell, in primitive vectors": [[6, 0, 0], [0, 6, 0], [0, 0, 6]]}, "Ca on the Rh site": {"place in the crystal, Å": [0.0, 0.0, 0.0], "nearest atoms, from there": ["Ca 0 0 0", "Rh 1.949 1.949 0", "Rh -1.949 -1.949 0", "Rh 1.949 0 1.949", "Rh 0 -1.949 1.949", "Rh -1.949 0 -1.949", "Rh 0 1.949 -1.949", "Rh 0 1.949 1.949", "Rh -1.949 0 1.949", "Rh -1.949 1.949 0", "Rh 0 -1.949 -1.949", "Rh 1.949 0 -1.949", "Rh 1.949 -1.949 0", "Rh 0 0 3.78", "Rh 0 3.78 0", "Rh -3.78 0 0", "Rh 3.78 0 0", "Rh 0 -3.78 0", "Rh 0 0 -3.78"]}}, "run_times": ["r²SCAN relaxation of the perfect crystal in our DFT code (1 atoms): 4 s on 8 vCPUs (AMD EPYC).", "r²SCAN relaxations from several starts, without symmetry, in our DFT code (64 atoms): 999 s on 16 vCPUs (AMD EPYC).", "r²SCAN search for lower electronic states in our DFT code (64 atoms): 975 s on 16 vCPUs (Intel Xeon).", "PBEsol stresses of the perfect crystal, for its volume, in our DFT code (1 atoms): 6 s on 8 vCPUs (AMD EPYC).", "PBEsol search for lower electronic states in our DFT code (64 atoms): 390 s on 16 vCPUs (Intel Xeon).", "RPBE stresses of the perfect crystal, for its volume, in our DFT code (1 atoms): 6 s on 8 vCPUs (AMD EPYC).", "RPBE search for lower electronic states in our DFT code (64 atoms): 242 s on 16 vCPUs (Intel Xeon 6975P-C).", "r²SCAN relaxation in our DFT code (216 atoms): 121 s on 16 vCPUs (AMD EPYC).", "r²SCAN residual resistivity in our DFT code, 3 runs (64 to 216 atoms): 66 to 680 s each on 16 vCPUs (AMD EPYC 9755, Intel Xeon, Intel Xeon 6975P-C).", "PBEsol residual resistivity in our DFT code (216 atoms): 535 s on 16 vCPUs (Intel Xeon 6975P-C).", "RPBE residual resistivity in our DFT code (216 atoms): 409 s on 16 vCPUs (AMD EPYC).", "LAK stresses of the perfect crystal, for its volume, in our DFT code (1 atoms): 7 s on 8 vCPUs (AMD EPYC).", "LAK residual resistivity in our DFT code (216 atoms): 729 s on 16 vCPUs (Intel Xeon 6975P-C).", "r²SCAN single point on the perfect supercell in our DFT code, 2 runs (64 to 216 atoms): 8 to 53 s each on 16 vCPUs (AMD EPYC).", "PBEsol single point on the perfect supercell in our DFT code (216 atoms): 42 s on 16 vCPUs (AMD EPYC).", "RPBE single point on the perfect supercell in our DFT code (216 atoms): 40 s on 16 vCPUs (AMD EPYC).", "r²SCAN stresses of the perfect crystal, for its volume, in our DFT code (1 atoms): 9 s on 8 vCPUs (AMD EPYC)."]}